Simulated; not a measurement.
{"fragment": "cyclo[C(CHC)CCCHCH]", "formula": "C7H3", "face": "Ru(10-15)", "about": "Part of a network of reactions for the thermal atomic layer deposition of Ru on itself. The slab was cut from the crystal at rev-vdW-DF2's lattice (a = 2.711, c = 4.276 Å), and is 7.2 Å thick, with its lowest 50% of atoms held. It has narrow (0001) terraces, between steps of both close-packed sorts. In rev-vdW-DF2's tests of this slab with Cl, CO and an adatom, a finer k-mesh than the energies' moved an energy of adsorption by up to 0.01 eV (0.6%), a wider cell (where the site was the same) by 0.01 eV (0.6%), and more held layers by 0.13 eV (7.0%), where the percentages are of those energies' mean size.", "method": "Plane-wave PAW DFT. rev-vdW-DF2 made the structures and vibrations, from starts that learned potentials proposed, and r²SCAN+rVV10, optB88-vdW and RPBE are single points on those structures. optB88-vdW is close kin to rev-vdW-DF2, so their agreement shows little, and RPBE has no dispersion, so it binds large fragments too weakly. A star marks what is adsorbed. Each fragment is alone in its cell on a clean face, where a film that grows is crowded and rough. Energies are electronic, with no zero-point energy unless they say so. The slab is Ru80, with its lowest 40 atoms held, in a cell of 1.35 nm² by 25 Å, with a dipole correction. Its k-mesh is 2×2 shifted for structures and 3×3 for energies, which are extrapolated from a Gaussian smearing of 0.2 eV. Each energy had a search for lower electronic states. rev-vdW-DF2's also tested for a magnet, and the other methods have spin only where it found one. Free molecules and solids were relaxed in rev-vdW-DF2 too, in cells and meshes of their own, and each method has one cutoff for them and the slab. Atoms count as bonded within 1.22 times the sum of their covalent radii plus 0.1 Å, and hollows of different stacking aren't told apart. Wavenumbers are with the slab held still, so by the reduced mass the stretch of a bond to one of its atoms is too low, by up to about half where that atom is much the lighter.", "search": "The learned potential PET-MAD relaxed 112 starts, which were made by docking it at random sites. It then tried 96 changes to the lowest. Another learned potential relaxed 144 more starts. DFT relaxed 5 of the proposed structures.", "known_errors": ["Against 9 binding energies of H, O and small molecules on Ru, Rh and Ir, derived from measurements, the mean absolute error was 0.33 eV (29% of the mean size) in rev-vdW-DF2, 0.49 (43%) in r²SCAN+rVV10, 0.33 (29%) in optB88-vdW and 0.29 (25%) in RPBE. In rev-vdW-DF2, all of them were too strong. RPBE's error is mostly that of NH₃ and two alkanes, which it binds too weakly or not at all. In rev-vdW-DF2, 7 differences between them of over 0.2 eV (0.61 on average) were 25% off, and 100% had the right sign. So rev-vdW-DF2 missed our pass mark (0.2 eV and 25%, with differences under 50% off and 85% right in sign). Trends between faces are barely tested. No measured case had a halogen, a precursor or a large ligand, or was on Mo or a compound.", "A random 75 early fragments were searched again, about three times as hard and from another seed. In rev-vdW-DF2 that found a state over 0.1 eV lower (3% of a mean formation energy) in 6 of them, by at most 0.8 eV. The larger ones among them had had about 50 to 65 starts on PET-MAD, where later ones have 112."], "first_starts_that_became_something_else_on_PET-MAD": {"CCHC(CC)CHC* + H*": 3, "cyclo[C(CCH)CCCHCH]*": 2, "cyclo[C(CHC)CCCCH]* + H*": 1, "CCCHCHCCC* + H*": 1}, "formation_energy_eV": {"reaction": "7 CH4(g) → cyclo[C(CHC)CCCHCH]* + 12.5 H2(g)", "rev-vdW-DF2": 6.56, "r²SCAN+rVV10": 7.46, "optB88-vdW": 6.85, "RPBE": 9.2, "range": "2.64 eV, 35% of their mean size (0.90 eV without RPBE)", "signs": "agree"}, "in_rev-vdW-DF2": {"bonded": "C to 3 Ru (×2); C to 1 Ru (×4); C to 2 Ru", "bonds_to_the_slab_Å": {"C1–Ru(s)": [2.02, 2.07, 2.08], "C2–Ru(s)": [2.24], "C4–Ru(s)": [2.27], "C5–Ru(s)": [2.02, 2.23, 2.33], "C6–Ru(s)": [2.11, 2.22], "C7–Ru(s)": [2.29], "C9–Ru(s)": [2.4]}, "own_bonds_Å": {"C1–C2": 1.47, "C2–C4": 1.46, "C4–C5": 1.49, "C5–C6": 1.47, "C6–C7": 1.48, "C4–C9": 1.45, "C7–C9": 1.45}, "bader_charge_e": -1.41, "bader_charges_e": {"C1": -0.49, "C2": -0.11, "C4": -0.09, "C5": -0.37, "C6": -0.29, "C7": -0.11, "C9": -0.12}, "work_function_eV": {"clean": 4.87, "with_it": 4.52}, "d_band_centre_of_the_bonded_atoms_when_clean_eV": -1.48, "largest_move_of_a_slab_atom_Å": 0.23, "wavenumbers_cm-1": "150 200 264 289 323 353 389 412 451 554 560 578 645 741 755 786 812 935 954 992 1052 1070 1123 1189 1243 1267 1348 2999 3080 3102", "poses_and_their_eV_above_it_on_the_structures_mesh": [["C to 3 Ru (×2); C to 1 Ru (×4); C to 2 Ru", 0.0], ["C to 4 Ru; C to 1 Ru (×4); C to 3 Ru; C to 2 Ru", 0.02], ["C to 3 Ru; C to 1 Ru (×3); C to 2 Ru (×2)", 0.4]], "structure_Å": "C1 0.00 0.00 -0.01; C2 0.81 -0.54 1.09; H3 0.99 0.03 2.01; C4 0.93 -1.99 1.07; C5 0.04 -2.81 0.21; C6 0.23 -4.24 0.49; C7 1.35 -4.28 1.45; H8 1.59 -5.15 2.07; C9 1.75 -2.94 1.80; H10 2.39 -2.68 2.64; Ru(s) 0.15 1.42 -1.44; Ru(s) 0.42 -1.33 -1.55; Ru(s) -1.96 -0.16 -0.63; Ru(s) 2.65 -1.06 -0.08; Ru(s) 0.72 -4.01 -1.55; Ru(s) -1.79 -2.87 -0.66; Ru(s) -1.21 -5.52 -0.60; Ru(s) 2.98 -3.80 -0.07"}, "run_times": ["a search for a fragment's poses with the learned potential PET-MAD (90 atoms): 652 s on 16 vCPUs (AMD EPYC).", "relaxations with a learned potential, and not DFT (90 atoms): 39 s on one shared H100.", "rev-vdW-DF2 relaxation of a slab, 6 runs (80 to 90 atoms): 45 to 318 s each on 16 vCPUs (AMD EPYC, Intel Xeon).", "rev-vdW-DF2 single point on a slab, with a search for lower electronic states, 4 runs (80 to 90 atoms): 31 to 933 s each on 16 vCPUs (AMD EPYC, Intel Xeon).", "r²SCAN+rVV10 single point on a slab, with a search for lower electronic states, 2 runs (80 to 90 atoms): 170 to 514 s each on 16 vCPUs (AMD EPYC, Intel Xeon).", "optB88-vdW single point on a slab, with a search for lower electronic states, 2 runs (80 to 90 atoms): 45 to 401 s each on 16 vCPUs (AMD EPYC, Intel Xeon).", "RPBE single point on a slab, with a search for lower electronic states, 2 runs (80 to 90 atoms): 39 to 75 s each on 16 vCPUs (AMD EPYC, Intel Xeon).", "rev-vdW-DF2 force constants of an adsorbate by finite differences in the DFT code, 2 runs (90 atoms): 1,463 to 2,487 s each on 16 vCPUs (Intel Xeon)."]}